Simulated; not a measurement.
{"formula": "CsCeBr4", "space_group": "Cmcm", "property": "electric field gradients and quadrupole couplings", "method": {"name": "r²SCAN+U (U = 1 eV on Ce)", "program": "dft", "known_error": "In our tests on 74 crystals, none a known magnet or with a U, 83 quadrupole couplings lay typically 10% from the measured ones, but small ones can be far off, and in four salts with nearly degenerate d orbitals Fe's Mössbauer splittings were mostly 1.6 to 3 times too large."}, "notes": ["The gradients are for atoms at rest. Vzz is the tensor's principal value of largest size. A coupling is the size of eQVzz/h, for the isotope's tabulated quadrupole moment Q (Stone, IAEA, INDC(NDS)-0833, 2021). A site's number counts its element's sites in the structure's order.", "Spin–orbit coupling is left out, which can move the gradients at and beside Ce. In our tests it moved some heavy elements' by next to nothing, and Bi's in Bi₂Se₃ by over half.", "The gradients are those of the magnetic state, whose order, uneven filling of the orbitals or slight distortion can give a site a gradient or an asymmetry that the structure's symmetry forbids. Where it makes a site's atoms differ, the largest is given. An NQR line leaves out the hyperfine field of that order, which would split it.", "The remaining notes are on the crystal's structure and ground state.", "In our tests on UO₂, CeO₂ and CeF₃, the gap in r²SCAN+U was about 1 to 3 eV too narrow (against the measured gaps in Chen and Kaltsoyannis, J. Phys. Chem. C 126, 11426, 2022; Lukens et al., Chemical Science, 2023; and Itoh et al., Journal of Luminescence, 2009).", "r²SCAN+U can choose the wrong magnetic order, or give one to a crystal that really has none."], "caution": "The crystal's structure or ground state is in some doubt; see the notes after the results.", "structure": {"cell": {"a": 5.932, "b": 21.82, "c": 8.284}, "sites": [["Cs", "4c", 0, 0.3324, 0.25], ["Ce", "4c", 0, 0.097, 0.25], ["Br", "4a", 0, 0, 0], ["Br", "4c", 0, 0.5928, 0.25], ["Br", "8f", 0, 0.1869, 0.004]], "relaxed_in": "r²SCAN+U (U = 1 eV on Ce)", "starting_structure": "a calculated one from the Alexandria database"}, "values": {"sites": {"Cs": {"Vzz_1e21_V_per_m2": 4.68, "asymmetry": 0.76, "isotope": "133Cs", "quadrupole_coupling_size_MHz": 0.388, "highest_NQR_line_MHz": 0.078}, "Ce": {"Vzz_1e21_V_per_m2": null}, "Br1": {"Vzz_1e21_V_per_m2": 12.5, "asymmetry": 0.07, "Vzz_axis": "towards a neighbouring Ce", "isotope": "79Br", "quadrupole_coupling_size_MHz": 93.2, "highest_NQR_line_MHz": 46.6}, "Br2": {"Vzz_1e21_V_per_m2": 13.7, "asymmetry": 0.22, "Vzz_axis": "along a (towards a neighbouring Ce)", "isotope": "79Br", "quadrupole_coupling_size_MHz": 102, "highest_NQR_line_MHz": 51.6}, "Br3": {"Vzz_1e21_V_per_m2": 5.06, "asymmetry": 0.02, "Vzz_axis": "towards a neighbouring Ce", "isotope": "79Br", "quadrupole_coupling_size_MHz": 37.8, "highest_NQR_line_MHz": 18.9}}}, "ground_state": {"method": "r²SCAN+U", "program": "dft", "energy_above_hull_meV_per_atom": 55, "magnetic_order": "antiferromagnetic", "kind_of_order_is_decided_in_this_method": false}, "notes_on_the_results": {"notes": ["In 10²¹ V/m², Vzz comes out as +6.66 (asymmetry 0.12) at Ce. That isn't given as a value, since the f shell may be partly filled, and this calculation can't be relied on for which of its orbitals are filled.", "By Löwdin's projections, Br1's p orbital along the axis of Vzz holds 1.71 electrons, and the two across it 1.87 each on average; Br2's p orbital along the axis of Vzz holds 1.71 electrons, and the two across it 1.87 each on average; Br3's p orbital along the axis of Vzz holds 1.75 electrons, and the two across it 1.82 each on average. These counts move charge from anions to cations, so they compare only between sites with like neighbours, and to about 0.03 electron. In our tests an imbalance of under 0.2 electron followed the gradient poorly.", "The remaining notes are on the crystal's structure and ground state.", "The magnetic order is undecided, since the states that were compared may fill their orbitals differently.", "The electrons with a U may settle in several states, and this is the lowest that a search found in this cell."]}, "run_times": {"this_property": ["r²SCAN+U single point with electric field gradients (24 atoms, 50 k-points, spin-polarised): 95 s on 16 vCPUs (Intel Xeon).", "r²SCAN+U single point (24 atoms, 50 k-points, spin-polarised): 9.3 min on 16 vCPUs (Intel Xeon).", "Together these used 2.9 vCPU-hours."]}}